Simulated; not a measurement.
{"stack_from_the_bottom_up": "C54 TiSi2(001) | about 7.5 N atoms per nm² | C54 TiSi2(001)", "subject": "The electrical resistance and the adhesion of a join that holds foreign atoms, such as an etch, a precursor or the air leaves, as at the floor of a via in a chip's wiring.", "series": ["Conductors on both sides of about 7.5 N atoms per nm² (what changes is the conductor)", "C54 TiSi2(001) | about 7.5 N atoms per nm² | another conductor (what changes is that conductor, and with it the match of the lattices)", "N between two crystals of C54 TiSi2(001) (what changes is its amount)", "About 7.5 foreign atoms per nm² between two crystals of C54 TiSi2(001) (what changes is their element)"], "method": {"structure": "Plane-wave PAW r²SCAN in our DFT code, at 0 K, with a smooth cutoff centred on 510 eV and no spin–orbit coupling. The slab has 94 atoms and 59 Å², with vacuum beyond it and a dipole correction. Its crystals share one plane lattice, at which each bulk was relaxed along the normal. Each lead's outer planes keep that bulk's spacing, and the upper ones move as one block. The rest was relaxed with 12 k-points in the plane and 0.2 eV of Gaussian smearing, without spin.", "search": "The learned potentials PET-MAD-XS and PET-MAD proposed forms, in 855 relaxations and short anneals. Those varied each crystal's translation and twin, the foreign atoms' places, those of a compound's unlike atoms, and the number of each lead's atoms at its face (by whole formula units), which come from or go to its bulk. 2 of 4 independent searches ended within 0.01 J/m² of PET-MAD's lowest. r²SCAN relaxed 15 forms, and the lowest that kept both leads' crystals whole is given. The faces, their orientation and the repeat were chosen, and the foreign atoms were kept at the join and from forming a gas's molecules, so their loss wasn't tried.", "resistance": "Landauer transmission at zero bias between two semi-infinite perfect crystals, from plane-wave PAW DFT in our DFT code, in r²SCAN, PBEsol and LAK (the meta-GGA of Lebeda, Aschebrock and Kümmel), all on one structure. The junction's potential comes from a slab of 193 atoms, with about 15 Å or more of each crystal, k-points that span 38 Å or more, a Gaussian smearing of 0.1 eV and no search for lower electronic states. Each crystal's potential comes from a bulk run of its own. The plane waves fade out smoothly around 510 eV in r²SCAN, 480 eV in PBEsol and 570 eV in LAK. The conductance per area, G, is averaged over the electrons' energies at 300 K, with the atoms at rest, and is summed over 710 inequivalent k-points in r²SCAN, which the program refined. With G₁ and G₂ the perfect crystals' ballistic conductances, the specific resistance is 1/G − (1/G₁ + 1/G₂)/2, a formula that takes the arriving electrons' directions to be randomised. 1 fΩ m² is 10⁻¹⁵ Ω m².", "adhesion": "The work of separation is the least that was found for a cut at the join, with the foreign atoms free to take any place on either face, so a fast crack may need more. The leads' atoms only relax after each such move, though that can rebuild a face. None comes from or goes to the bulk on parting, so the faces keep any vacancies of the join. The potentials relaxed 809 partings, and r²SCAN their best 6. Those came from two independent searches, whose works agreed within 0.01 J/m². They tried other places for the foreign atoms only in cuts that ran among them or within about a plane of the nearest, though then from any depth, and only relaxed the other cuts. Each half keeps the stack's plane lattice, and was shaken and relaxed by r²SCAN, with no other search for reconstructions. The energies are single points with 28 k-points and 0.15 eV of smearing, extrapolated to none, each with a search for lower electronic states, which tries other magnetic orders in r²SCAN only. PBEsol and RPBE use r²SCAN's structures, scaled evenly to their own mean volume of the two leads."}, "checks_and_errors": {"resistance": "This method missed its lab check. On sharp joins of 27 pairs of elemental metals, the main method differed from the resistances measured in cold, mostly sputtered multilayers by a factor of 1.8 on average, with 16 too high, and several off by over threefold. A magnet counted by a quarter of the sum of its two spins' resistances. Without the 4 pairs that mix most in those samples the mean factor was 1.6. Where two pairs' measurements differ by over 75%, it ordered them rightly 83% of the time. Through a layer of h-BN it was many orders of magnitude under the one measurement, whose transferred sheet may not have been in clean contact. We found no usable measurement for a conducting liner, a residue or a compound's join. As a second code, SIESTA with TBtrans repeated 88 of our smaller junctions in PBEsol, on the same structures and by the same formula. Of those, 53 had a liner or residue, and 81 were drawn at random. It gave no result on 2 more. It hadn't finished 2 more. Our DFT code's whole resistance differed from SIESTA's by a median 1.9%, and by at most 17%.", "adhesion": "Works of adhesion missed our lab check, on 12 similar pairs, nearly all with Cu. Clean cells at 0 K differed from the measurements, most of which were made hot, by 99% of their size on average (10 too high).", "our_tests_of_these_stacks": "In 12 stacks, longer leads with refined k-points moved the resistance by under 4%, but by 9% through graphene. In eight, denser k-points moved the work by under 1%. The structure is far less sure. Nearly tied forms have differed twofold in resistance. In ten such joins a repeat of 1.6 to 2 times the area, with nearly the same amount, changed the resistance by a median 11% and by up to 33%. It changed the work by a median 11% and by up to 43%, except that the weakest join's doubled. Those changes include any misses of the searches. In 12 drawn at random, a search of twice the effort from another seed ended over 0.01 J/m² lower twice and higher twice, by up to 0.09 J/m² (about 4% of a typical work). ", "limits": "A join with foreign atoms is in the lowest form that was found with the conductors' faces free to rearrange, and not as a process would leave it. Leads of one conductor are aligned or twinned, so their clean join has no ordinary grain boundary and little or no resistance, whereas two conductors' has its own. The repeat is too small for wide islands. Semilocal functionals can make an oxide or a halide conduct too well."}, "layers_in_r²SCAN": {"lower TiSi2": {"crystal": "C54", "axes_of_its_indices_A": [4.8, 8.2, 8.5], "surface_cells": 3, "principal_strains_in_the_plane_percent": [0.0, 0.0], "strain_along_the_normal_percent": 0.0}, "N": {"atoms": {"N": 4}, "atoms_per_nm2": 6.8, "range_of_their_heights_A": 1.26}, "upper TiSi2": {"crystal": "C54", "axes_of_its_indices_A": [4.8, 8.2, 8.5], "surface_cells": 3, "principal_strains_in_the_plane_percent": [0.0, 0.0], "strain_along_the_normal_percent": 0.0, "least_angle_between_its_closest_rows_and_those_of_the_crystal_below_deg": 0}, "the_conductor's_atoms_at_the_join_beyond_two_perfect_faces": 0}, "resistance": {"by_method": {"r²SCAN": {"specific_resistance_fOhm_m2": 3.06, "conductance_per_fOhm_m2": 0.2027, "perfect_crystal's_ballistic_conductance_per_fOhm_m2": 0.534, "percent_of_channels_reflected": 62.0, "program's_estimate_of_the_k_sum's_error_in_the_conductance_percent": 0.8}, "PBEsol": {"specific_resistance_fOhm_m2": 3.0, "conductance_per_fOhm_m2": 0.2052, "perfect_crystal's_ballistic_conductance_per_fOhm_m2": 0.534, "percent_of_channels_reflected": 61.6, "program's_estimate_of_the_k_sum's_error_in_the_conductance_percent": 0.8}, "LAK": {"specific_resistance_fOhm_m2": 3.02, "conductance_per_fOhm_m2": 0.2047, "perfect_crystal's_ballistic_conductance_per_fOhm_m2": 0.537, "percent_of_channels_reflected": 61.9, "program's_estimate_of_the_k_sum's_error_in_the_conductance_percent": 0.8}}, "range_across_methods_as_percent_of_their_mean": 1.9, "what_it_adds_to_a_via_of_10_by_10_nm_in_r²SCAN_ohm": 30.6}, "adhesion": {"the weakest cut": {"work_of_separation_J_m2": {"r²SCAN": 2.22, "PBEsol": 2.42, "RPBE": 1.7}, "N_atoms_on_each_half": {"lower": 3, "upper": 1}, "outer_layers_of_each_relaxed_half_ending_at_its_face": {"lower": "6 Si + 3 Ti / 6 Si + 3 Ti / 3 N", "upper": "6 Si + 3 Ti / 6 Si + 3 Ti / 1 N"}, "work_functions_of_the_parted_faces_in_r²SCAN_eV": {"lower half": 4.63, "upper half": 4.01}}}, "other_low_forms": [{"r²SCAN_energy_over_the_given_form_J_m2": 0.006, "r²SCAN_specific_resistance_fOhm_m2": 3.74}, {"r²SCAN_energy_over_the_given_form_J_m2": 0.009, "r²SCAN_specific_resistance_fOhm_m2": 2.51}], "with_copper_for_comparison": {"Cu(111) | about 7.5 N atoms per nm² | Cu(111)": {"specific_resistance_fOhm_m2": {"r²SCAN": 1.45, "PBEsol": 1.42, "LAK": 1.49}, "work_of_separation_J_m2": {"r²SCAN": 2.31, "PBEsol": 2.48, "RPBE": 1.54}, "notes": ["On parting, 9 Cu of the leads moved by over 1 Å (up to 2.1), and the work includes whatever that rebuilding gains."]}}, "bonds_and_charges_in_r²SCAN": {"N": {"its_atoms": {"N": {"atoms": 4, "mean_bader_charge_e": -2.19}}, "their_neighbours": {"N-N": {"shortest_A": 2.76}, "N-Si": {"shortest_A": 1.75, "within_2.18_A": {"for_each_atom": 2.0, "mean_A": 1.76}}, "N-Ti": {"shortest_A": 2.01, "within_2.59_A": {"for_each_atom": 2.5, "mean_A": 2.23}}}, "the_leads'_atoms_that_it_touches_beyond_that_range": {"Si": {"atoms": 8, "mean_bader_charge_e": 0.35}, "Ti": {"atoms": 6, "mean_bader_charge_e": 1.42}}}, "the leads' deeper relaxed planes": {"lower TiSi2": {"Si": {"atoms": 12, "mean_bader_charge_e": -0.62}, "Ti": {"atoms": 6, "mean_bader_charge_e": 1.24}}, "upper TiSi2": {"Ti": {"atoms": 6, "mean_bader_charge_e": 1.24}, "Si": {"atoms": 12, "mean_bader_charge_e": -0.62}}}, "net_bader_charge_e_per_nm2": {"N": -14.9}}, "notes": ["From the bottom up, the repeat's layers of atoms around the N are 6 Si + 3 Ti / 6 Si + 3 Ti + 2 N (over 0.9 Å) / 6 Si + 3 Ti + 2 N (over 0.9 Å) / 6 Si + 3 Ti, with 2.3, 2.5 and 2.3 Å between their mean heights. The plane there that the fewest bonds between the leads' atoms cross has 14% as many as in the lower crystal, counting a bond as fading from 2.62 to 2.93 Å."], "structure": {"about": "The relaxed slab. Its first 18 atoms and its next 18 are perfect crystal, which the lower and the upper lead continue.", "cell_A": [[8.2279, 0.0, 0.0], [-4.114, 7.1682, 0.0], [0.0, 0.0, 35.0]], "atoms_A": [["Si", 2.777, 4.779, 8.63], ["Si", -1.337, 2.389, 8.63], ["Si", 2.777, 0.0, 8.63], ["Si", 1.337, 2.389, 8.63], ["Si", 5.451, 0.0, 8.63], ["Si", 5.451, 4.779, 8.63], ["Ti", 0.0, 4.779, 8.63], ["Ti", 4.114, 2.389, 8.63], ["Ti", 0.0, 0.0, 8.63], ["Si", 3.394, 3.584, 6.5], ["Si", 7.508, 1.195, 6.5], ["Si", -0.72, 5.973, 6.5], ["Si", 0.72, 3.584, 6.5], ["Si", 4.834, 1.195, 6.5], ["Si", -3.394, 5.973, 6.5], ["Ti", 2.057, 5.973, 6.5], ["Ti", -2.057, 3.584, 6.5], ["Ti", 2.057, 1.195, 6.5], ["Ti", 4.135, 4.832, 24.275], ["Ti", 4.135, 0.053, 24.275], ["Ti", 0.021, 2.442, 24.275], ["Si", 1.358, 0.053, 24.275], ["Si", 5.472, 2.442, 24.275], ["Si", 1.358, 4.832, 24.275], ["Si", 6.912, 0.053, 24.275], ["Si", 2.798, 2.442, 24.275], ["Si", -1.316, 4.832, 24.275], ["Ti", -2.036, 6.026, 26.406], ["Ti", 6.192, 1.248, 26.406], ["Ti", 2.078, 3.637, 26.406], ["Si", 0.741, 1.248, 26.406], ["Si", 4.855, 3.637, 26.406], ["Si", 0.741, 6.026, 26.406], ["Si", 3.415, 6.026, 26.406], ["Si", 3.415, 1.248, 26.406], ["Si", -0.699, 3.637, 26.406], ["Si", -0.68, 5.912, 15.213], ["Si", 3.6, 3.47, 15.018], ["Si", -0.552, 0.993, 14.906], ["Si", -3.384, 6.032, 15.201], ["Si", 0.518, 3.734, 14.98], ["Si", 4.69, 1.287, 14.949], ["Ti", 2.067, 1.268, 15.085], ["Ti", 2.057, 5.897, 15.056], ["Ti", 6.183, 3.501, 15.328], ["Si", 2.775, 2.425, 12.885], ["Si", 2.727, 7.158, 12.871], ["Si", -1.351, 4.788, 13.021], ["Si", -2.765, 7.155, 12.95], ["Si", 1.329, 4.755, 12.869], ["Si", 5.488, 2.402, 12.913], ["Ti", 0.011, 2.386, 12.881], ["Ti", -0.016, 7.145, 12.919], ["Ti", 4.12, 4.806, 12.948], ["Si", 3.386, 1.2, 10.785], ["Si", 3.385, 5.966, 10.774], ["Si", -0.747, 3.594, 10.778], ["Si", 0.74, 1.18, 10.77], ["Si", 0.735, 5.975, 10.773], ["Si", 4.843, 3.588, 10.794], ["Ti", 2.053, 3.584, 10.749], ["Ti", 6.171, 1.201, 10.76], ["Ti", -2.053, 5.966, 10.806], ["Ti", 6.182, 1.174, 17.821], ["Ti", 2.077, 3.713, 17.85], ["Ti", -2.048, 6.109, 17.578], ["Si", 4.815, 3.699, 17.693], ["Si", 0.535, 6.14, 17.888], ["Si", 0.572, 1.449, 18.0], ["Si", 3.559, 1.155, 17.957], ["Si", -0.71, 3.579, 17.705], ["Si", 3.616, 5.876, 17.926], ["Ti", 4.151, 2.465, 19.987], ["Ti", 0.015, 4.804, 19.958], ["Ti", 0.01, 0.056, 20.025], ["Si", -2.743, 4.822, 19.885], ["Si", 5.474, 0.017, 20.021], ["Si", 1.408, 2.452, 20.035], ["Si", 2.806, 4.855, 20.036], ["Si", 2.761, 0.04, 19.993], ["Si", -1.329, 2.455, 19.956], ["Ti", -2.04, 3.644, 22.1], ["Ti", 2.082, 6.027, 22.157], ["Ti", 2.077, 1.241, 22.146], ["Si", -3.346, 6.017, 22.127], ["Si", 4.863, 1.242, 22.121], ["Si", 0.75, 3.644, 22.131], ["Si", 3.4, 3.635, 22.133], ["Si", -0.708, 6.022, 22.111], ["Si", -0.72, 1.262, 22.136], ["N", 2.034, 1.109, 17.085], ["N", 2.05, 3.574, 15.831], ["N", 2.085, 6.036, 17.075], ["N", 6.214, 1.333, 15.821]]}, "run_times": ["r²SCAN relaxation of a bulk crystal, in our DFT code (6 atoms): 27 s on 8 vCPUs (AMD EPYC).", "r²SCAN relaxation of the bulk crystals on their common plane lattice, in our DFT code (6 atoms): 45 s on 16 vCPUs (AMD EPYC).", "search for the stack's forms with the learned potentials PET-MAD-XS and PET-MAD, 4 runs (94 atoms): 1,141 to 1,831 s each on 16 vCPUs (AMD EPYC, Intel Xeon).", "r²SCAN relaxation of the stack, in our DFT code, 15 runs (91 to 100 atoms): 179 to 445 s each on 16 vCPUs (AMD EPYC).", "r²SCAN single point of a strained bulk crystal, in our DFT code (6 atoms): 61 s on 16 vCPUs (AMD EPYC).", "r²SCAN single point, in our DFT code, 5 runs (46 to 94 atoms): 19 to 49 s each on one H200.", "search for the weakest cut with the learned potentials PET-MAD-XS and PET-MAD, 2 runs (94 atoms): 230 to 306 s each on 16 vCPUs (AMD EPYC, Intel Xeon).", "r²SCAN relaxation of one of the parted halves, in our DFT code, 12 runs (46 to 48 atoms): 9 to 14 s each on one H200.", "PBEsol relaxation of a bulk crystal, in our DFT code (6 atoms): 28 s on 16 vCPUs (AMD EPYC).", "PBEsol single point, in our DFT code, 3 runs (46 to 94 atoms): 12 to 16 s each on one H200.", "RPBE relaxation of a bulk crystal, in our DFT code (6 atoms): 38 s on 16 vCPUs (AMD EPYC).", "RPBE single point, in our DFT code, 3 runs (46 to 94 atoms): 12 to 22 s each on one H200.", "r²SCAN transmission in our DFT code, 4 runs (193 atoms): 73 to 231 s each on one H200.", "PBEsol transmission in our DFT code, 2 runs (193 atoms): 81 to 218 s each on one H200.", "LAK transmission in our DFT code, 2 runs (193 atoms): 90 to 278 s each on one H200."]}